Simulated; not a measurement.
{"formula": "Ru2SeS3", "space_group": "P2_1", "property": "Raman spectrum", "method": {"name": "harmonic modes at Γ, from force constants, Born charges and Raman tensors by perturbation theory in r²SCAN, with Placzek's formula for a powder's areas at 532 nm and 300 K, off resonance", "program": "The DFT code, with our own scripts for the modes, their symmetries and their areas", "known_error": "In our tests on 40 insulators, half of 110 measured Raman lines were met within 1.4%, and nine in ten within 7%; the line of largest area was the one that is measured strongest in 8 of 10 crystals (whose spectra we took from memory), and no efficiency was set against a measured one."}, "notes": ["Strongest means of largest area. Widths aren't calculated, and a narrow line may stand taller.", "Stability away from Γ wasn't calculated."], "caution": "Some of these results are doubtful; see the notes after them.", "values": {"lines_allowed_by_symmetry": 33, "strongest_line_cm-1": 328, "strongest_line_percent_of_area": 23, "strongest_line_efficiency_1e-9_per_cm_per_sr": 3300, "total_efficiency_1e-9_per_cm_per_sr": 14000, "lines": [{"frequency_cm-1": 161, "symmetry": "A", "area_percent_of_strongest": 2, "kinetic_energy_and_motion": "Ru 82%"}, {"frequency_cm-1": 164, "symmetry": "B", "area_percent_of_strongest": "<1", "kinetic_energy_and_motion": "Ru 76%, Se 16%"}, {"frequency_cm-1": 165, "symmetry": "A", "area_percent_of_strongest": 17, "kinetic_energy_and_motion": "Ru 54%, Se 37%"}, {"frequency_cm-1": 171, "symmetry": "B", "area_percent_of_strongest": "<1", "kinetic_energy_and_motion": "Ru 66%, Se 19%"}, {"frequency_cm-1": 183, "symmetry": "A", "area_percent_of_strongest": 3, "kinetic_energy_and_motion": "Ru 72%, Se 21%"}, {"frequency_cm-1": 187, "symmetry": "A", "area_percent_of_strongest": 6, "kinetic_energy_and_motion": "Ru 80%"}, {"frequency_cm-1": 212, "symmetry": "B", "area_percent_of_strongest": "<1", "kinetic_energy_and_motion": "Ru 80%"}, {"frequency_cm-1": 222, "symmetry": "A", "area_percent_of_strongest": 10, "kinetic_energy_and_motion": "Ru 87%"}, {"frequency_cm-1": 228, "symmetry": "B", "area_percent_of_strongest": 1, "kinetic_energy_and_motion": "Ru 84%"}, {"frequency_cm-1": 238, "symmetry": "A", "area_percent_of_strongest": 5, "kinetic_energy_and_motion": "Se 64%, Ru 35%"}, {"frequency_cm-1": 245, "symmetry": "B", "area_percent_of_strongest": "<1", "kinetic_energy_and_motion": "Se 55%, Ru 43%"}, {"frequency_cm-1": 263, "symmetry": "B", "area_percent_of_strongest": 2, "kinetic_energy_and_motion": "Se 75%"}, {"frequency_cm-1": 263, "symmetry": "A", "area_percent_of_strongest": 5, "kinetic_energy_and_motion": "Se 62%, Ru 31%"}, {"frequency_cm-1": 269, "symmetry": "A", "area_percent_of_strongest": 9, "kinetic_energy_and_motion": "Se 61%, Ru 26%"}, {"frequency_cm-1": 277, "symmetry": "B", "area_percent_of_strongest": 1, "kinetic_energy_and_motion": "Se 55%, Ru 30%, S 15%"}, {"frequency_cm-1": 313, "symmetry": "A", "area_percent_of_strongest": 3, "kinetic_energy_and_motion": "S 84%"}, {"frequency_cm-1": 325, "symmetry": "B", "area_percent_of_strongest": 1, "kinetic_energy_and_motion": "S 75%, Ru 19%"}, {"frequency_cm-1": 328, "symmetry": "B", "area_percent_of_strongest": 19, "kinetic_energy_and_motion": "S 76%, Ru 21%"}, {"frequency_cm-1": 328, "symmetry": "A", "area_percent_of_strongest": 100, "kinetic_energy_and_motion": "S 93%"}, {"frequency_cm-1": 334, "symmetry": "A", "area_percent_of_strongest": 20, "kinetic_energy_and_motion": "S 80%, Ru 19%"}, {"frequency_cm-1": 337, "symmetry": "A", "area_percent_of_strongest": 16, "kinetic_energy_and_motion": "S 92%"}, {"frequency_cm-1": 344, "symmetry": "B", "area_percent_of_strongest": 4, "kinetic_energy_and_motion": "S 95%"}, {"frequency_cm-1": 346, "symmetry": "A", "area_percent_of_strongest": 95, "kinetic_energy_and_motion": "S 96%"}, {"frequency_cm-1": 351, "symmetry": "B", "area_percent_of_strongest": 8, "kinetic_energy_and_motion": "S 74%, Ru 25%"}, {"frequency_cm-1": 354, "symmetry": "A", "area_percent_of_strongest": 24, "kinetic_energy_and_motion": "S 90%"}, {"frequency_cm-1": 354, "symmetry": "B", "area_percent_of_strongest": 9, "kinetic_energy_and_motion": "S 97%"}, {"frequency_cm-1": 368, "symmetry": "A", "area_percent_of_strongest": 31, "kinetic_energy_and_motion": "S 92%"}, {"frequency_cm-1": 371, "symmetry": "B", "area_percent_of_strongest": 8, "kinetic_energy_and_motion": "S 87%"}, {"frequency_cm-1": 378, "symmetry": "A", "area_percent_of_strongest": 18, "kinetic_energy_and_motion": "S 86%"}, {"frequency_cm-1": 381, "symmetry": "B", "area_percent_of_strongest": 12, "kinetic_energy_and_motion": "S 94%"}, {"frequency_cm-1": 400, "symmetry": "B", "area_percent_of_strongest": 2, "kinetic_energy_and_motion": "S 95%"}, {"frequency_cm-1": 400, "symmetry": "A", "area_percent_of_strongest": 4, "kinetic_energy_and_motion": "S 96%"}, {"frequency_cm-1": 403, "symmetry": "B", "area_percent_of_strongest": 1, "kinetic_energy_and_motion": "S 91%"}], "optical_modes_by_where_symmetry_allows_them": {"Raman and infrared": "17A + 16B"}, "mean_electronic_permittivity": 14.99}, "structure": {"cell": {"a": 5.72, "b": 5.721, "c": 5.724, "beta": 90.69}, "sites": [["Ru", "2a", -0.0001, 0, 0.2594], ["Ru", "2a", 0.4925, 0.5082, 0.2515], ["Se", "2a", 0.1172, 0.8889, 0.8667], ["S", "2a", 0.1155, 0.6205, 0.3681], ["S", "2a", 0.3869, 0.1188, 0.3642], ["S", "2a", 0.3878, 0.3928, 0.8591]], "relaxed_in": "r²SCAN", "starting_structure": "a calculated one from the Materials Project"}, "ground_state": {"method": "r²SCAN", "program": "dft", "energy_above_hull_meV_per_atom": 25, "magnetic_order": "none"}, "notes_on_the_results": {"notes": ["The line at 346 cm⁻¹ is 95% as strong as the strongest, so a small error could make them change places.", "In the vibration at 328 cm⁻¹, with the largest move of an atom taken as 0.1 Å, the first-order changes of length include +0.10 Å for S–S (2.24 Å long), +0.02 Å for Se–S (2.30 Å long) and −0.08 to +0.04 Å for Ru–S (2.34 to 2.41 Å long, and changing most at 2.41).", "For the three strongest lines, the sites with at least 15% of the kinetic energy are: S3 (82%) in the A line at 328 cm⁻¹; S3 (40%), S2 (39%) and S1 (18%) in the A line at 346 cm⁻¹; S1 (87%) in the A line at 368 cm⁻¹. An element's sites are numbered in the structure's order.", "With a least direct gap of only 1.05 eV in r²SCAN, the Raman strengths are rough, and in our test a gap of 1.2 eV gave ZnO the wrong strongest line. They grow fast as a gap narrows, so any error in the gap shows in them, and a laser of 2.33 eV that is near the real gap, or above it, gives other strengths, by resonance.", "Polar modes are given at their transverse frequencies, with only the Raman area that is scattered within about 15 cm⁻¹ of those. Their longitudinal and oblique waves scatter at other frequencies, up to 413 cm⁻¹, and are left out of the lines, the total and the shares.", "The remaining notes are on the crystal's structure and ground state.", "At its size, the gap in r²SCAN is typically 20 to 40% too narrow, by our tests, and can be under half the real one."]}, "run_times": {"this_property": ["r²SCAN DFPT Γ-point phonons, permittivity and Born charges with their ground state (12 atoms, 128 k-points, further k-points of its own for the field's response): 79 s on 16 vCPUs (AMD EPYC).", "r²SCAN DFPT Raman tensors and χ⁽²⁾ with their ground state (12 atoms, 4×4×4 k-mesh, 6×6×6 k-mesh for the density and further k-points of its own for the field's response): 5.9 min on 16 vCPUs (Intel Xeon).", "Together these used 1.9 vCPU-hours."]}}